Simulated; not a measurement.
{"formula": "Ba2GaBi5", "space_group": "I4mm", "property": "plasma frequency and Fermi velocity", "method": {"name": "r²SCAN+rVV10", "program": "The DFT code and BoltzTraP2 26.3.1", "known_error": "In our tests on 28 metals, its plasma frequencies missed the measured ones by 13% in the median and were mostly too high, most of all in the magnets Fe and FeSn, at 1.7 and 2.6 times the measured."}, "notes": ["BoltzTraP2 interpolated the bands from 1183 irreducible k-points. The sums over the Fermi surface are at 300 K, without spin–orbit coupling. The plasma frequency is Drude's, unscreened. All electrons are taken to have one mean free path λ, which isn't calculated. Correlations that make electrons heavier are left out."], "caution": "The crystal's structure or ground state is in some doubt; see the notes after the results.", "values": {"plasma_frequency_eV": 3.48, "rms_fermi_velocity_1e5_m_per_s": 5.83, "resistivity_times_mean_free_path_1e-16_ohm_m2": 27.6, "lowest_plasma_frequency_eV": 1.03, "highest_plasma_frequency_eV": 4.19, "resistivity_times_mean_free_path_along_best_axis_1e-16_ohm_m2": 19.3, "resistivity_times_mean_free_path_along_worst_axis_1e-16_ohm_m2": 196}, "structure": {"cell": {"a": 7.235, "c": 10.715}, "sites": [["Ba", "4b", 0, 0.5, 0], ["Ga", "2a", 0, 0, 0.1056], ["Bi", "2a", 0, 0, 0.3913], ["Bi", "8c", 0.2251, 0.2251, 0.7481]], "relaxed_in": "r²SCAN+rVV10", "starting_structure": "a calculated one from the Alexandria database"}, "ground_state": {"method": "r²SCAN+rVV10", "program": "dft", "energy_above_hull_meV_per_atom": 109, "magnetic_order": "none"}, "notes_on_the_results": {"notes": ["The plasma frequency is 4.19 eV in the ab plane and 1.03 along c, with a root mean square of 3.48. On their own k-mesh, these sums have 0.48 states per eV and atom at the Fermi level.", "The resistivity times λ is 19.3 × 10⁻¹⁶ Ω m² in the ab plane and 196 along c, with a harmonic mean of 27.6.", "The remaining notes are on the crystal's structure and ground state.", "The crystal's relaxation moved far from the starting structure.", "Started from a learned potential's guess instead, DFT relaxes the crystal into another form, with space group I4mm and 33.20 Å³ per atom, which is 16 meV per atom lower, and which the energy above the hull doesn't count."]}, "run_times": {"this_property": ["r²SCAN+rVV10 single point with band energies (8 atoms, 200 k-points, bands at 40 k-points): 30 s on 4 vCPUs (AMD EPYC).", "r²SCAN+rVV10 single point with band energies, 8 runs (8 atoms, 200 k-points): from 12 s (bands at 75 k-points) to 63 s (bands at 1,183 k-points) on 16 vCPUs (AMD EPYC), summing to 4.2 min.", "BoltzTraP2, band interpolation and Boltzmann transport, 5 runs (8 atoms, 6 bands): from 5 s (40 irreducible k-points) to 15 s (1,183 irreducible k-points) on 4 vCPUs (AMD EPYC), summing to 39 s.", "Together these used 71 vCPU-minutes."]}}